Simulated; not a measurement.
{"formula": "GeO2", "space_group": "P6_322", "property": "band gap", "method": {"name": "HSE06, without phonons or spin–orbit coupling, but for the values that name the coupling", "program": "dft", "known_error": "In our tests on crystals other than halides to which it gave 4 to 6 eV, HSE06 missed 14 measured band gaps by 0.4 eV on average, nearly always too narrow, and 28 edges of absorption by as much, either way."}, "notes": ["HSE06's band edges were sought on its k-mesh, at points where the ground state's bands lie at or near their edges, and where its own levels pointed to a narrower gap. So a place that symmetry doesn't fix is usually taken from those bands, and is only rough.", "Coordinates of k are in the reciprocal axes of the conventional cell."], "values": {"band_gap_eV": 5.36, "gap_type": "indirect", "valence_top_at": "near k = (0, 0, 0.33)", "conduction_bottom_at": "Γ", "least_direct_gap_eV": 5.46, "least_direct_gap_at": "near k = (0, 0, 0.07)", "band_gap_with_spin_orbit_eV": 5.35}, "measured": ["Measured on GeO2 (rutile, P42/mnm): band gap 4.68 eV (10 K, optical absorption).", "Measured on GeO2 (rutile, P42/mnm): band gap 4.6 eV.", "Measured on GeO2 (rutile, P42/mnm): band gap 4.68 eV."], "structure": {"cell": {"a": 5.139, "c": 9.193}, "sites": [["Ge", "4f", "1/3", "2/3", 0.0632], ["O", "2c", "1/3", "2/3", 0.25], ["O", "6g", 0.3636, 0, 0]], "relaxed_in": "r²SCAN", "starting_structure": "a calculated one from the Alexandria database"}, "ground_state": {"method": "r²SCAN", "program": "dft", "energy_above_hull_meV_per_atom": 114, "band_gap_eV": 4.13, "magnetic_order": "none"}, "notes_on_the_results": {"notes": ["At their nearest, the two edges' k-points lie 0.23 Å⁻¹ apart.", "The gap with spin–orbit coupling is HSE06's, less the 0.01 eV that the coupling takes from the gap in r²SCAN on this structure.", "The remaining notes are on the crystal's structure and ground state.", "The crystal lies 114 meV per atom above another structure of this formula, one from the Materials Project in space group P4_2/mnm."]}, "run_times": {"this_property": ["HSE06 single point with band energies (12 atoms, 32 k-points, bands at 4 k-points): 12 s on 16 vCPUs (AMD EPYC).", "r²SCAN+SOC single point with band energies (12 atoms, 75 k-points, with a search for the band edges over many further k-points): 16 s on 16 vCPUs (AMD EPYC).", "Together these used 7.5 vCPU-minutes.", "Of these, the runs added for a study of the band edges with spin–orbit coupling (methods run: r²SCAN+SOC) used 4.3 vCPU-minutes.", "A calculation may also rest on runs that weren't added for it."]}}